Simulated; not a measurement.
{"formula": "BaNbTeO6", "space_group": "P-31c", "property": "band gap", "method": {"name": "HSE06, without phonons or spin–orbit coupling, but for the values that name the coupling", "program": "dft", "known_error": "In our tests HSE06 closed several narrow gaps, of up to 0.3 eV, and an optical one of 0.75 eV. A zero can also be false where the real crystal has a lower symmetry."}, "notes": ["The calculation keeps the crystal's symmetry, so it could miss a gap that needs orbitals or charges to order, or atoms to pair."], "caution": "The crystal's structure or ground state is in some doubt; see the notes after the results.", "structure": {"cell": {"a": 5.436, "c": 11.316}, "sites": [["Ba", "2b", 0, 0, 0], ["Nb", "2c", "1/3", "2/3", 0.25], ["Te", "2d", "2/3", "1/3", 0.25], ["O", "12i", 0.0013, 0.3987, 0.1498]], "relaxed_in": "r²SCAN", "starting_structure": "a calculated one from the Alexandria database"}, "values": {"band_gap_eV": 0.0, "band_gap_with_spin_orbit_eV": 0.0}, "ground_state": {"method": "r²SCAN", "program": "dft", "energy_above_hull_meV_per_atom": 130, "band_gap_eV": 0.0, "band_gap_with_spin_orbit_eV": 0.0, "magnetic_order": "none"}, "notes_on_the_results": {"notes": ["When HSE06 is made self-consistent with spin–orbit coupling, there is still no gap.", "The remaining notes are on the crystal's structure and ground state.", "By the formula's charges, its Te has a partly filled s shell, so in the real crystal those ions may split into two valences and open a gap. In our tests BaBiO₃, SrBiO₃ and BiO₂ were metals with one Bi site, but had gaps in lower forms with two."]}, "run_times": {"this_property": ["HSE06 single point with band energies (18 atoms, 75 k-points, bands at 7 k-points): 58 s on 16 vCPUs (AMD EPYC).", "HSE06 single point (18 atoms, 75 k-points): 24 s on 16 vCPUs (AMD EPYC).", "r²SCAN+SOC single point with band energies (18 atoms, 108 k-points, with a search for the band edges over many further k-points): 17 s on 16 vCPUs (AMD EPYC).", "HSE06+SOC single point with band energies (18 atoms, 75 k-points, bands at 2 k-points): 3.8 min on 32 vCPUs (AMD EPYC).", "Together these used 2.4 vCPU-hours."]}}